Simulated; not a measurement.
{"formula": "BaAsSe3", "space_group": "P2_1/c", "property": "point defect", "of": {"defect": "I on Se's site", "site": ["Se", "4e", 0.3602, 0.5047, 0.2722]}, "method": {"name": "r²SCAN+rVV10 supercell at one k-point, searched from several starting structures in PBEsol, corrected for its size, and set against HSE06's band edges", "program": "VASP 6.6.1, with our DFT code for the band edges and the permittivity, and pydefect 0.10.1 for the correction"}, "notes": ["I₂ is taken as no richer than at 1000 K and 1 bar, and all else is at 0 K.", "The remaining notes are on the crystal's structure and ground state.", "The gap in r²SCAN+rVV10 is typically 20 to 30% too narrow, by our tests."], "caution": "Some of these results are doubtful; see the notes after them.", "values": {"host_band_gap_eV": 2.42, "stable_charges": [1, 0, -1], "transition_levels": [{"charges": "+1/0", "above_valence_band_eV": 1.27, "below_conduction_band_eV": 1.14}, {"charges": "0/-1", "above_valence_band_eV": 1.4, "below_conduction_band_eV": 1.02}], "formation_energy_with_fermi_level_at_valence_band_top_eV": {"+1": 0.39, "0": 1.67, "-1": 3.07}, "formation_energy_with_fermi_level_in_mid_gap_eV": 1.6, "growth_for_these_energies": {"favours_the_defect": "most", "chemical_potentials_from_elements_at_0_K_eV": {"I": -1.06, "Se": 0.0}, "in_equilibrium_with": ["the phases into which the crystal would decompose, in its place", "I₂ gas at 1000 K and 1 bar", "elemental Se"]}, "unpaired_electrons": {"+1": 0, "0": 1, "-1": 0}, "capture_of_a_carrier": {"charge_before": 0, "captures": "hole", "zero_phonon_line_eV": 1.27, "relaxation_energy_eV": 0.46, "mean_phonon_energy_meV": 13, "huang_rhys_factor": 35.7, "classical_barrier_to_nonradiative_capture_eV": 0.36, "emission_peak_if_radiative_eV": 0.81, "emission_width_at_300_K_eV": 0.37}}, "structure": {"cell": {"a": 7.187, "b": 8.158, "c": 12.392, "beta": 124.15}, "sites": [["Ba", "4e", 0.207, 0.1025, 0.2495], ["As", "4e", 0.1257, 0.614, 0.067], ["Se", "4e", 0.1269, 0.1938, 0.9536], ["Se", "4e", 0.2936, 0.7083, 0.965], ["Se", "4e", 0.3602, 0.5047, 0.2722]], "relaxed_in": "r²SCAN+rVV10", "starting_structure": "a calculated one from the Alexandria database"}, "ground_state": {"method": "r²SCAN+rVV10", "program": "our DFT code", "energy_above_hull_meV_per_atom": 11, "magnetic_order": "none"}, "notes_on_the_results": {"notes": ["Charges from +1 to −1 were calculated, in a supercell of 60 atoms whose images lie 10.9 Å apart. There, at one mean-value k-point, away from Γ, VASP relaxed twelve defect structures with PBEsol, and then, with r²SCAN+rVV10, the best at each charge that the defect held. A relaxation stops, often at its first step in the second functional, once it is predicted to gain under 4 meV more in the first or 8 meV in the second, and that gain is counted. One that runs out of steps may have up to 50 meV left. The size correction (after Kumagai and Oba) uses a static permittivity of 9.6 to 11.0 by axis. Of three sites it is on the one that is lowest at a charge of +1, by 0.07 and 0.11 eV in PBEsol. Its other charges were started only there, and on another site its levels may differ.", "Aligned by the mean electrostatic potential, HSE06's valence-band top lies 0.28 eV below r²SCAN+rVV10's, and its conduction-band bottom 0.29 eV above r²SCAN+rVV10's, whose gap is 1.84 eV with the supercell's settings. Unless it is said below, a deep level stays put while those edges move, so its depth changes by that edge's shift.", "At a charge of +1, it has 1 As at 2.67 Å, where Se had 1 As at 2.30 Å. At a charge of 0, with one unpaired electron and 75% of the atoms' spin on one I, one As and two Se, it has 1 As at 2.89 Å, 2 Se at 3.45 to 3.50 Å and 1 Ba at 3.46 Å, where Se had 1 As at 2.30 Å, 1 Ba at 3.42 Å and 1 Se at 3.67 Å, and lies 0.4 Å off the site. At a charge of −1, it has 1 As at 3.15 Å, 4 Se at 3.29 to 3.46 Å and 3 Ba at 3.38 to 3.79 Å, where Se had 1 As at 2.30 Å, 2 Ba at 3.37 to 3.42 Å and 1 Se at 3.56 Å, and lies 0.7 Å off the site.", "These energies put the crystal 11 meV per atom above its competing phases of other formulas, which is within the functional's error, so it is taken as level with them, which narrows the chemical potentials' range or fixes them.", "At a charge of 0 the defect can capture a hole from the valence-band top, which frees 1.27 eV. The atoms then move, by 6.9 amu^½ Å in mass-weighted distance, and give 0.46 eV to phonons, so the emission peaks at 0.81 eV. Of that relaxation, 0.07 eV is the correction for the cell's size, mostly for the ions' polarisation beyond it. The motion and its forces are only those within the cell. By the forces that set off that motion, the phonons' mean energy is 13 meV, and so the Huang–Rhys factor is 36. That makes the band 0.18 eV wide at half its height in the cold, and 0.37 eV at 300 K. The two states' parabolas cross 0.36 eV up, which is the classical barrier to capture without light. Any error in HSE06's gap passes into these energies. Stiff modes rule the phonons' mean energy, so the Huang–Rhys factor is a lower bound. In our tests in GaN, this method's emission peaks were 0.15 to 0.9 eV too low.", "The charge 0 is stable by only 0.06 eV, which is within this method's error, so it may not be stable at all. Only the nearest neighbours are listed, so longer bonds may be left out. HSE06 often makes so wide a gap too narrow, by a few tenths of an eV or, in the widest, by over 2 eV, so levels may lie further from one edge or both than is given, and one just inside the true gap may be missed. The edges' error also passes into the formation energies of charged states, and of those with a shallow or localised carrier."], "on_the_method": {"known_error": "Twenty donors' levels were 0.15 eV from measured ones on average, but the seven deeper than 0.1 eV were 0.4 off and the worst 1.4; formation energies were 0.5 eV off for Schottky and Frenkel pairs, nearly all in halides, and a like calculation of neutral oxygen vacancies was 0.8 eV off."}}, "run_times": {"this_property": ["Our DFT code, r²SCAN single point (20 atoms, 24 k-points): 21 s on 4 vCPUs (AMD EPYC).", "Our DFT code, r²SCAN single point (20 atoms, 72 k-points): 15 s on 16 vCPUs (AMD EPYC).", "Our DFT code, r²SCAN single point with band energies, 4 runs (20 atoms): from 12 s (36 k-points, bands at 4 k-points) to 21 s (24 k-points, bands at 36 k-points) on 16 vCPUs (AMD EPYC), summing to 71 s.", "Our DFT code, HSE06 single point with band energies (20 atoms, 24 k-points, bands at 5 k-points): 5.6 min on 32 vCPUs (AMD EPYC).", "Our DFT code, r²SCAN DFPT Γ-point phonons, permittivity and Born charges with their ground state (20 atoms, 24 k-points, further k-points of its own for the field's response): 2.4 min on 16 vCPUs (AMD EPYC).", "pydefect, finite-size charge corrections, 13 runs: 2 to 3 s each on 4 vCPUs (AMD EPYC), summing to 28 s.", "Its runs, timed or not, include those on the perfect crystal, and any on an element, but not those behind its hull of competing phases."]}}